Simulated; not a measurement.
{"what": "The least recoil energy that knocks SiH₂ off a surface, as in sputtering and in the ion step of plasma atomic layer etching", "surface": "Si(100)-(2×1), with one H on each dimer atom, then modified (added HCl: 2 in the cell, or 1.7 per nm²)", "kick": "It's given to the group SiH₂, led by its Si, along the outward normal. All its atoms get the same velocity, whereas a real collision usually hits one. Of a recoil of the Si alone, only 93% would be the motion of the group as a whole, so its threshold could be quite different.", "series": "Other records change the material, its ending, the modifier, its coverage, the kicked atoms or the angle.", "method": "Born–Oppenheimer molecular dynamics in plane-wave PAW DFT, with r²SCAN in VASP, a cutoff of 400 eV and no dipole correction. It has a shifted 2×2 mesh, Gaussian smearing of 0.08 eV, whose free energy it follows, and the PAW files Cl, H and Si.", "search": "The kicked atoms are given one common velocity, and the rest start still, at 0 K. Velocity Verlet moves them on VASP's forces, with no thermostat and a time step that keeps each move under about 0.1 Å. As bonds stretch, the electrons are solved again from spin-polarised starts, and a lower state is taken. A trial near the threshold then goes back to about where that state became the lower. The energy that it still gains is added to the outward motion of the kicked atoms and their ligands. A trial ends once the leading atom has turned back, or has come clear, with whatever it carries, by 2.5 Å more than the covalent radii's sum and at least 4 Å, or by 0.8 Å less once it's over the whole slab and pulled by under 0.2 eV/Å. One that does neither in 1.6 ps or 700 steps, or that nears the slab's next image, counts as not leaving. One that is clear counts as leaving if it has energy to spare. That is its kinetic energy along the normal, less the binding that remains and the numerical drift of the total energy, of which a hot molecule, or one with atoms that weren't kicked, is charged only its rise's share. The binding comes from the slab and the fragment calculated apart, each neutral and as it stands. Kicks are tried until one that takes it off and one that doesn't lie within 6%. That assumes that a stronger kick never does less, which can fail where the atom runs into others or can take them with it. Where that seemed likely, a weaker kick was tried too.", "limits": "This is one site and one direction, and counts only the first flight. What leaves is taken to be neutral, and the electrons stay in their lowest state that was found. Their total spin is free to change, which a real flight may be too quick for, and would then cost more. There are no vibrations, which would spread the threshold, and no spin–orbit coupling, which would lower it for a heavy open-shell atom. It isn't the ion energy at which sputtering begins, since an ion passes on only part of its energy, and that has to be turned outwards.", "check_against_measurements": "Three thresholds in r²SCAN were checked against electron-beam damage. A threshold's largest part is the energy to free an atom, which was checked by 24 elements' cohesive energies, without zero-point or spin–orbit terms. In r²SCAN those are a mean of 0.36 eV (6%) off, and the differences between elements 0.51 eV (25%), of which 94% have the right sign. The three thresholds meet the marks that were set beforehand, but those differences miss theirs, of 20%, so a comparison between elemental solids is rough. Si's own cohesive energy is 4.67 eV, 0.2% over its sublimation enthalpy at 298 K (CODATA, 1989). Its bonds to other elements weren't checked.", "slab": "Cl₂H₂₆Si₅₆, over 118 Å². The slab was cut from the bulk crystal, with 7 atomic layers and an H-capped back. The lowest 2 layers and their H are held. Of the surface before its modification: This is the flat monohydride, whereas a wafer that was last cleaned in HF is rougher and richer in H. The modified layer is the lowest, in r²SCAN+rVV10 in our DFT code, of those that learned potentials proposed after 4,547 trial structures. A plasma leaves a layer that is less ordered, and often thicker. Its lattice is r²SCAN+rVV10's, from our DFT code. Its free atoms were relaxed in r²SCAN in VASP, to a largest force of 0.02 eV/Å.", "threshold_in_r²SCAN": {"eV": 6.29, "between_eV": [6.12, 6.457], "found": "as the middle of those two kicks, to within 2.7%", "the_Si_leaves_just_above_it_as": "SiH₂", "ratio_to_the_frozen_removal_energy": 1.23}, "the_kicked_atoms": {"about": "In r²SCAN, before the kick. Bonds are judged by distance, up to 1.25 times the covalent radii's sum, but none is counted between a compound's cations, and only one for an H on a non-metal. Bader's charges scatter by about 0.1 e between like atoms, and divide a bond between the host's own atoms unreliably.", "kicked_mass_Da": 30.1, "depth_of_the_Si_under_the_highest_atom_Å": 1.82, "bonds_to_the_rest_Å": {"Si–Si": [2.35, 2.35]}, "bonds_within_the_group_Å": {"Si–H": [1.48, 1.49]}, "Bader_charges_e": {"the_kicked_Si": 1.24, "the_whole_group": 0.02, "mean_of_the_atoms_that_hold_it": {"Si": -0.01}}, "the_slab's_gap_on_these_k_points_eV": 1.76}, "frozen_removal_energy": {"about": "The energy to take the kicked atoms far away with every atom frozen, theirs and the slab's, as single points on the r²SCAN structure. The slab and the free atoms are each neutral, and each the lowest that a few starting spins led to. The other methods start from r²SCAN's electronic states, and only rVV10 has long-range dispersion. Nothing relaxes, so it's more than a desorption energy.", "eV": {"r²SCAN": 5.12, "r²SCAN+rVV10": 5.32, "PBEsol": 5.08, "RPBE": 4.39, "HSE06": 5.08}, "the_methods": "agree that it costs energy", "spread_eV": 0.93, "spread_%_of_r²SCAN's": 18.1, "moments_in_r²SCAN_μB": {"free SiH₂": 0, "the slab that is left": 0.0}}, "trials_in_r²SCAN": [{"kick_eV": 6.12, "outcome": "the Si turned back", "after_fs": 139, "steps_calculated": 83, "highest_rise_of_the_group's_centre_Å": 2.3, "gained_by_changes_of_spin_state_eV": 0.02, "drift_of_the_total_energy_%_of_the_kick": 0.1}, {"kick_eV": 6.457, "outcome": "SiH₂ leaves", "after_fs": 319, "steps_calculated": 222, "highest_rise_of_the_group's_centre_Å": 4.2, "kinetic_energy_along_the_normal_eV": 0.05, "binding_that_remains_eV": 0.05, "spare_eV": 0.0, "drift_of_the_total_energy_%_of_the_kick": -0.1}, {"kick_eV": 7.474, "outcome": "SiH₂ leaves", "after_fs": 80, "steps_calculated": 48, "highest_rise_of_the_group's_centre_Å": 3.35, "kinetic_energy_along_the_normal_eV": 1.6, "binding_that_remains_eV": 0.15, "spare_eV": 1.47, "gained_by_changes_of_spin_state_eV": 0.29, "drift_of_the_total_energy_%_of_the_kick": -0.3}], "the_slowest_flight_that_left": {"about": "In r²SCAN, after the kick of 6.457 eV. The rise, the kinetic energy and the pull are along the normal, for the centre of mass of the kicked atoms with any ligands that hung on them, less any that have broken away. Their moment is that within the PAW spheres, which hold only part of it.", "columns": ["fs", "rise_Å", "kinetic_energy_eV", "the_cell's_potential_energy_eV", "pull_back_eV_per_Å", "moment_μB"], "rows": [[8.46, 0.53, 5.52, 0.92, 3.02, 0.0], [18.2, 1.06, 3.71, 2.55, 3.57, 0.0], [29.19, 1.53, 2.1, 3.94, 3.25, 0.0], [47.46, 2.04, 0.61, 5.34, 2.33, 0.0], [83.46, 2.52, 0.16, 5.4, 0.51, 0.0], [141.5, 3.0, 0.11, 5.08, 0.09, 0.0], [206.84, 3.5, 0.08, 5.47, 0.04, 0.0], [284.62, 4.0, 0.05, 5.38, 0.02, 0.0]], "hardest_pull_eV_per_Å": 3.58, "at_a_rise_of_Å": 0.97, "as_SiH₂_comes_clear": {"angle_from_the_normal_deg": 9, "kinetic_energy_of_its_sideways_motion_eV": 0.0, "kinetic_energy_of_its_rotation_and_vibration_eV": 0.3, "kinetic_energy_of_the_slab_eV": 0.67, "largest_move_of_an_atom_of_the_slab_Å": 0.75}}, "tests_of_the_method": {"The frozen removal energy in r²SCAN on a Γ-centred 3×3 mesh": {"eV": 5.12, "difference_eV": 0.0, "difference_%": -0.1}}, "structure": {"about": "In Å, with atoms counted from 0.", "cell": [[10.872, 0.0, 0.0], [0.0, 10.872, 0.0], [0.0, 0.0, 24.9]], "symbols": ["Si", "Si", "Si", "Si", "Si", "Si", "Si", "Si", "Si", "Si", "Si", "Si", "Si", "Si", "Si", "Si", "H", "H", "H", "H", "H", "H", "H", "H", "H", "H", "H", "H", "H", "H", "H", "H", "Si", "Si", "Si", "Si", "Si", "Si", "Si", "Si", "Si", "Si", "Si", "Si", "Si", "Si", "Si", "Si", "Si", "Si", "Si", "Si", "Si", "Si", "Si", "Si", "Si", "Si", "Si", "Si", "Si", "Si", "Si", "Si", "Si", "Si", "Si", "Si", "Si", "Si", "Si", "Si", "H", "H", "H", "H", "Cl", "H", "H", "H", "H", "H", "Cl", "H"], "positions": [[5.436, 5.436, 2.928], [8.154, 8.154, 2.928], [5.436, 0.0, 2.928], [8.154, 2.718, 2.928], [0.0, 5.436, 2.928], [2.718, 8.154, 2.928], [0.0, 0.0, 2.928], [2.718, 2.718, 2.928], [9.513, 6.795, 4.287], [1.359, 9.513, 4.287], [9.513, 1.359, 4.287], [1.359, 4.077, 4.287], [4.077, 6.795, 4.287], [6.795, 9.513, 4.287], [4.077, 1.359, 4.287], [6.795, 4.077, 4.287], [4.63, 4.63, 2.006], [6.242, 6.242, 2.006], [7.348, 7.348, 2.006], [8.959, 8.959, 2.006], [4.632, 10.068, 2.0], [6.239, 0.804, 2.0], [7.35, 1.914, 2.0], [8.957, 3.522, 2.0], [0.804, 6.239, 2.0], [10.068, 4.632, 2.0], [3.522, 8.957, 2.0], [1.914, 7.35, 2.0], [0.806, 0.806, 2.006], [10.066, 10.066, 2.006], [1.912, 1.912, 2.006], [3.524, 3.524, 2.006], [8.167, 5.431, 5.641], [0.017, 8.15, 5.648], [8.15, 0.017, 5.648], [10.856, 2.723, 5.647], [2.701, 5.44, 5.643], [5.431, 8.167, 5.641], [2.723, 10.856, 5.647], [5.44, 2.701, 5.643], [1.361, 6.793, 7.041], [4.08, 9.51, 7.036], [1.333, 1.333, 6.973], [4.05, 4.05, 6.962], [6.817, 6.817, 6.963], [9.544, 9.544, 6.973], [6.793, 1.361, 7.041], [9.51, 4.08, 7.036], [-0.008, 5.44, 8.417], [2.74, 8.136, 8.415], [0.005, 0.004, 8.387], [2.677, 2.677, 8.313], [5.43, 5.43, 8.243], [8.196, 8.195, 8.299], [5.44, -0.008, 8.417], [8.136, 2.74, 8.415], [4.153, 6.735, 9.717], [6.833, 9.462, 9.727], [4.045, 1.385, 9.729], [6.735, 4.153, 9.718], [9.462, 6.832, 9.726], [1.368, 9.511, 9.747], [9.511, 1.368, 9.748], [1.385, 4.045, 9.729], [3.222, 4.934, 10.914], [5.942, 7.646, 10.948], [2.841, -0.108, 11.083], [4.934, 3.223, 10.915], [7.647, 5.942, 10.948], [10.963, 8.044, 11.061], [8.038, 10.968, 11.06], [-0.107, 2.84, 11.084], [0.566, 2.145, 12.209], [10.294, 8.745, 12.186], [3.832, -1.058, 11.663], [7.044, 1.042, 11.632], [5.354, 2.818, 12.906], [8.001, 5.569, 12.346], [-1.056, 3.831, 11.666], [2.146, 0.563, 12.21], [8.73, 10.308, 12.197], [5.569, 8.0, 12.346], [2.815, 5.357, 12.905], [11.903, 7.054, 11.648]], "held_atoms": [0, 1, 2, 3, 4, 5, 6, 7, 8, 9, 10, 11, 12, 13, 14, 15, 16, 17, 18, 19, 20, 21, 22, 23, 24, 25, 26, 27, 28, 29, 30, 31], "kicked_atoms": [66, 74, 79], "direction_of_the_kick": [0, 0, 1], "moves_of_over_0.2_Å_by_the_end_of_the_trial_at_6.457_eV": {"Si 58": [-0.36, -0.28, -0.11], "Si 60": [0.12, 0.21, -0.11], "Si 61": [0.38, 0.4, 0.12], "Si 63": [-0.1, -0.07, -0.16], "Si 64": [-0.07, -0.11, -0.26], "Si 66": [-0.08, -0.18, 4.23], "Si 67": [-0.19, -0.25, -0.13], "Si 69": [0.24, 0.32, 0.07], "Si 70": [0.03, -0.04, -0.2], "Si 71": [0.18, -0.24, -0.07], "H 72": [0.42, -0.44, -0.44], "H 73": [0.18, 0.17, 0.11], "H 74": [-1.1, 1.49, 5.02], "Cl 76": [-0.34, -0.47, -0.12], "H 78": [0.38, -0.38, 0.32], "H 79": [-0.42, 0.11, 2.53], "H 80": [0.08, -0.14, -0.3], "Cl 82": [-0.13, -0.17, -0.24], "H 83": [0.19, 0.25, -0.01]}}, "run_times": ["r²SCAN relaxation in VASP (84 atoms): 235 s on 32 vCPUs (AMD EPYC).", "single point in VASP (r²SCAN), 6 runs (81 to 84 atoms): 56 to 526 s each on 32 vCPUs (AMD EPYC, Intel Xeon).", "single points of a free atom or molecule in VASP, in several spin states (r²SCAN), 3 runs (3 atoms): 30 to 36 s each on 16 vCPUs (AMD EPYC, Intel Xeon).", "a leg of a r²SCAN trajectory in VASP, 4 runs (84 atoms): 3,517 to 4,528 s each on 32 vCPUs (AMD EPYC, Intel Xeon).", "single points in VASP (r²SCAN, r²SCAN+rVV10, PBEsol, RPBE), 2 runs (81 to 84 atoms): 100 to 551 s each on 32 vCPUs (AMD EPYC, Intel Xeon).", "single points of a free atom or molecule in VASP, in several spin states (r²SCAN, r²SCAN+rVV10, PBEsol, RPBE) (3 atoms): 70 s on 16 vCPUs (Intel Xeon).", "r²SCAN single point in VASP, with Bader's charges by critic2 (84 atoms): 124 s on 32 vCPUs (Intel Xeon).", "single points in VASP (r²SCAN, HSE06), 2 runs (81 to 84 atoms): 806 to 1,245 s each on 32 vCPUs (Intel Xeon).", "single points of a free atom or molecule in VASP, in several spin states (r²SCAN, HSE06) (3 atoms): 91 s on 16 vCPUs (AMD EPYC)."]}